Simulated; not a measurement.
{"formula": "CsKTl2Cl4", "space_group": "P2/m", "property": "spin–orbit splittings at the band edges", "method": {"name": "r²SCAN with spin–orbit coupling", "program": "dft", "known_error": "In our tests on 11 semiconductors with no atom heavier than tellurium, r²SCAN's split-off energies were typically 5% under the measured ones (in Carrier and Wei, arXiv:cond-mat/0403409), while its gaps are usually too narrow, and its spin splittings have had only one test against measurement (Sakano et al., arXiv:1205.3005)."}, "notes": ["The bands, and so the gap, were made self-consistent with spin–orbit coupling, with no atom moved.", "The crystal has an inversion, which with time reversal keeps every level twofold, so no band's spins are split.", "Coordinates of k are in the reciprocal axes of the conventional cell.", "The remaining notes are on the crystal's structure and ground state.", "Without spin–orbit coupling, the gap in r²SCAN+rVV10 of a halide of Tl or Pb is typically about 10% too narrow.", "With spin–orbit coupling a gap in r²SCAN+rVV10 is usually too narrow, so it needn't be nearer the real one than the gap without."], "values": {"r²SCAN_gap_without_the_coupling_eV": 3.6, "r²SCAN_gap_with_the_coupling_eV": 3.37, "valence_top_at": "zone-boundary point k = (0, 0.5, 0.5)", "conduction_bottom_at": "zone-boundary point k = (0.5, 0, 0)", "valence_spin_splitting_meV": 0, "valence_spin_splitting_coefficient_α_eV_Å": 0, "conduction_spin_splitting_meV": 0, "conduction_spin_splitting_coefficient_α_eV_Å": 0}, "structure": {"cell": {"a": 7.915, "b": 4.579, "c": 7.992, "beta": 109.39}, "sites": [["Cs", "1a", 0, 0, 0], ["K", "1f", 0, 0.5, 0.5], ["Tl", "1e", 0.5, 0.5, 0], ["Tl", "1g", 0.5, 0, 0.5], ["Cl", "2m", 0.2512, 0, 0.7379], ["Cl", "2n", 0.261, 0.5, 0.2676]], "relaxed_in": "r²SCAN+rVV10", "starting_structure": "a calculated one from the Alexandria database"}, "ground_state": {"method": "r²SCAN+rVV10", "program": "dft", "energy_above_hull_meV_per_atom": 49, "magnetic_order": "none"}, "notes_on_the_results": {"notes": ["Without the coupling, neither edge is a threefold level that lies clear of the other bands, so no split-off energy is given."]}, "run_times": {"this_property": ["r²SCAN single point, 2 runs (8 atoms): 6 s (32 k-points) and 15 s (128 k-points) on 4 vCPUs (Intel Xeon).", "r²SCAN single point with band energies (8 atoms, 32 k-points, bands at 100 k-points): 8 s on 16 vCPUs (Intel Xeon).", "r²SCAN single point with band energies (8 atoms, 32 k-points, bands at 53 k-points): 33 s on 4 vCPUs (Intel Xeon).", "r²SCAN+SOC single point with band energies (8 atoms, 32 k-points, with a search for the band edges over many further k-points): 8 s on 16 vCPUs (Intel Xeon).", "Together these used 7.9 vCPU-minutes."]}}